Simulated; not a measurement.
{"formula": "Mn3TeO8", "space_group": "P1", "property": "dielectric response", "method": {"name": "r²SCAN+U (U = 1.7 eV on Mn) finite displacements for the vibrations and the Born charges, by forces and Berry phases, and HSE06 perturbation theory for the electronic permittivity, at 0 K, in its magnetic order", "program": "dft", "known_error": "In our tests of this method on magnetic insulators in which HSE06 gave a value, most of them with a U, the electronic permittivity was typically 5% from the measured one (12 crystals, whose mean errors reached 10%), and the static one typically 7% (15, many measured at room temperature, whose mean errors reached 21%)."}, "notes": ["Perturbation theory here doesn't take r²SCAN with spin, so the electronic permittivity is HSE06's, on the same structure.", "The indices and the reflectance, at normal incidence, hold well below the gap and above the vibrations, and the polarisability is by Clausius and Mossotti's relation. A single permittivity is a mean over directions, and the single index and the reflectance follow from the mean electronic permittivity. The principal indices are listed lowest first, and the birefringence is their spread.", "Tensors have x along a and y in the plane of a and b, and a Born tensor is that of the atom at its site's listed position, with a row for each direction of the field. An element's sites are numbered in the structure's order.", "The listed frequencies are harmonic, at Γ and transverse, with each degenerate set given once. Stability away from Γ wasn't calculated.", "The static permittivity is for a cell that keeps its shape, so it leaves out any part from a piezoelectric strain.", "The values leave out spin–orbit coupling.", "The remaining notes are on the crystal's structure and ground state.", "In our tests on oxides, the gap in r²SCAN with a U missed measured ones by 0.5 eV on average, and was about as often too wide as too narrow.", "r²SCAN+U can choose the wrong magnetic order, or give one to a crystal that really has none."], "caution": "Some of these results are doubtful; see the notes after them.", "structure": {"cell": {"a": 4.546, "b": 4.909, "c": 5.581, "alpha": 87.87, "beta": 87.43, "gamma": 85.61}, "sites": [["Mn", "1a", 0, 0, 0], ["Mn", "1a", 0.0123, 0.4994, 0.3125], ["Mn", "1a", 0.5049, 0.0023, 0.4891], ["Te", "1a", 0.5041, 0.4965, 0.7926], ["O", "1a", 0.2425, 0.1698, 0.2754], ["O", "1a", 0.2407, 0.6621, 0.0307], ["O", "1a", 0.2746, 0.1816, 0.7598], ["O", "1a", 0.2827, 0.6925, 0.5407], ["O", "1a", 0.7275, 0.3089, 0.5314], ["O", "1a", 0.729, 0.807, 0.7448], ["O", "1a", 0.7615, 0.331, 0.0219], ["O", "1a", 0.7684, 0.8351, 0.2599]], "relaxed_in": "r²SCAN+U (U = 1.7 eV on Mn)", "starting_structure": "a calculated one from the Open Quantum Materials Database"}, "values": {"static_permittivity": 14.0, "electronic_permittivity": 5.85, "ionic_permittivity": 8.13, "refractive_index": 2.42, "principal_refractive_indices": [2.26, 2.364, 2.616], "birefringence": 0.356, "reflectance_below_the_gap": 0.172, "electronic_polarisability_Å3_per_formula_unit": 18.3, "static_permittivity_tensor": [[13.4, -1.4, 0.8], [-1.4, 14.9, -0.5], [0.8, -0.5, 13.6]], "electronic_permittivity_tensor": [[5.54, -0.68, -0.04], [-0.68, 6.43, -0.28], [-0.04, -0.28, 5.56]], "born_charges_e": [{"site": "Mn1", "mean": 3.7, "tensor": [[3.72, -0.11, -0.34], [-0.12, 3.8, -0.41], [-0.24, -0.49, 3.57]]}, {"site": "Mn2", "mean": 3.59, "tensor": [[3.59, -0.43, -0.01], [-0.26, 4.35, -0.33], [0.01, -0.56, 2.81]]}, {"site": "Mn3", "mean": 4.31, "tensor": [[4.09, -0.51, -0.21], [-0.53, 4.69, -0.05], [-0.32, 0.13, 4.15]]}, {"site": "Te", "mean": 5.73, "tensor": [[4.67, -0.7, -0.02], [-0.87, 6.67, -0.3], [-0.37, -0.15, 5.85]]}, {"site": "O1", "mean": -1.77, "tensor": [[-1.8, 1.15, -0.61], [1.11, -2.14, 0.46], [-0.58, 0.7, -1.36]]}, {"site": "O2", "mean": -2.24, "tensor": [[-1.94, 0.91, 0.59], [0.68, -2.52, 0], [0.9, -0.35, -2.26]]}, {"site": "O3", "mean": -2.17, "tensor": [[-1.98, -0.55, 0.79], [-0.28, -2.09, -0.31], [0.9, -0.34, -2.44]]}, {"site": "O4", "mean": -2.13, "tensor": [[-1.84, -0.83, -0.25], [-0.84, -2.8, 0.34], [-0.29, 0.27, -1.75]]}, {"site": "O5", "mean": -2.15, "tensor": [[-2.12, -1.06, 0.51], [-0.72, -2.52, -0.29], [0.5, -0.15, -1.82]]}, {"site": "O6", "mean": -2.31, "tensor": [[-1.96, 0.06, -0.99], [-0.07, -2.33, 0.67], [-0.81, 0.56, -2.62]]}, {"site": "O7", "mean": -2.16, "tensor": [[-2.12, 1.14, -0.72], [0.94, -2.53, 0.32], [-0.82, 0.63, -1.85]]}, {"site": "O8", "mean": -2.39, "tensor": [[-2.31, 0.91, 1.27], [0.95, -2.57, -0.12], [1.12, -0.26, -2.27]]}], "infrared_active_frequencies_cm-1": [180, 193, 204, 219, 222, 245, 253, 276, 287, 305, 313, 337, 342, 364, 373, 393, 426, 439, 469, 486, 505, 511, 522, 537, 562, 580, 590, 613, 640, 658, 677, 706, 739], "permittivity_that_each_adds": [0.07, 0.58, 0.03, 0.07, 0.24, 0.23, 0.28, 0.13, 0.2, 0.21, 0.25, 0.09, 0.08, 0.54, 0.44, 0.09, 0.67, 0.0, 0.21, 0.22, 0.59, 0.77, 0.32, 0.58, 0.33, 0.29, 0.18, 0.11, 0.11, 0.09, 0.06, 0.05, 0.03], "other_optical_frequencies_cm-1": [], "highest_polar_longitudinal_frequency_cm-1": 785}, "ground_state": {"method": "r²SCAN+U", "program": "dft", "energy_above_hull_meV_per_atom": 29, "magnetic_order": "antiferromagnetic", "kind_of_order_is_decided_in_this_method": false}, "notes_on_the_results": {"notes": ["Of the 8.13 that the ions add to the mean permittivity, 0.77 comes from the vibration at 511 cm⁻¹ (kinetic energy 80% O and 17% Mn) and 0.67 from that at 426 cm⁻¹ (84% O and 14% Mn). The lowest vibration that adds 0.1 or more is at 193 cm⁻¹ (47% Mn, 29% O and 24% Te), and adds 0.58. The polar vibrations' mean frequency, weighted by what each adds and taken over inverse squares, is 348 cm⁻¹.", "The lowest optical vibration's kinetic energy is 77% Mn and 16% O, and the highest one's 97% O.", "Where the gap without exact exchange is narrow or closed, as it is here, HSE06's electronic permittivity can be far off.", "For comparison, the crystal was relaxed again and calculated wholly in PBEsol, with a U of 3.9 eV on Mn. Its volume there is 0.5% larger. Its gap on the k-mesh is then 0.80 eV. That gives a mean electronic permittivity of 8.00 and a static one of 15.9, with the lowest vibration at 173 cm⁻¹. That relaxation, and any run in PBEsol with phonons or Berry phases, count in this record's times, but not in its values.", "The remaining notes are on the crystal's structure and ground state.", "The magnetic order is undecided, since the lowest states are too close to rank with confidence.", "The gap depends on the order: in r²SCAN+U and on the same k-points, another state, with a net moment of 11.0 μB per formula unit, has a gap that is 0.70 eV narrower."]}, "run_times": {"this_property": ["r²SCAN+U finite-difference Γ-point phonons with their ground state (24 atoms, 96 k-points, spin-polarised): 22 min on 16 vCPUs (AMD EPYC).", "r²SCAN+U single point with Berry-phase polarisation, 73 runs (24 atoms, 252 k-points, spin-polarised): 65 s to 3.3 min each on 16 vCPUs, summing to 1.8 h.", "HSE06 single point (24 atoms, 36 k-points, spin-polarised): 9.4 min on 16 vCPUs (AMD EPYC).", "HSE06 DFPT permittivity and Born charges with their ground state (24 atoms, 36 k-points, further k-points of its own for the field's response, spin-polarised): 8.6 min on 32 vCPUs (AMD EPYC).", "PBEsol+U single point, 4 runs (24 atoms, spin-polarised): from 12 s (24 k-points, light settings) to 19 s (36 k-points) on 4 vCPUs (AMD EPYC), summing to 64 s.", "PBEsol+U single point, 2 runs (24 atoms, spin-polarised): 25 s (160 k-points) and 31 s (192 k-points) on 16 vCPUs (AMD EPYC).", "PBEsol+U search for the lowest filling of the orbitals, 2 runs (24 atoms, 12 k-points, spin-polarised, light settings): 17 to 18 s each on 4 vCPUs (AMD EPYC).", "PBEsol+U relaxation (24 atoms, 80 k-points, spin-polarised, 8 steps): 34 s on 16 vCPUs (AMD EPYC).", "PBEsol+U single point with band energies, 2 runs (24 atoms, 160 k-points, spin-polarised): 38 s (bands at 36 k-points) and 63 s (bands at 274 k-points) on 16 vCPUs (AMD EPYC).", "PBEsol+U DFPT Γ-point phonons, permittivity and Born charges with their ground state (24 atoms, 96 k-points, further k-points of its own for the field's response, spin-polarised): 4.8 min on 16 vCPUs (AMD EPYC).", "Together these used 43 vCPU-hours."]}}